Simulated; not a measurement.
{"formula": "Cs2CoNbS4", "space_group": "P-1", "property": "electric field gradients and quadrupole couplings", "method": {"name": "r²SCAN+rVV10", "program": "dft", "known_error": "In our tests on 74 crystals, none a known magnet or with a U, 83 quadrupole couplings lay typically 10% from the measured ones, but small ones can be far off, and in four salts with nearly degenerate d orbitals Fe's Mössbauer splittings were mostly 1.6 to 3 times too large."}, "notes": ["The gradients are for atoms at rest. Vzz is the tensor's principal value of largest size. A coupling is the size of eQVzz/h, for the isotope's tabulated quadrupole moment Q (Stone, IAEA, INDC(NDS)-0833, 2021). A site's number counts its element's sites in the structure's order.", "The gradients are those of the magnetic state, whose order, uneven filling of the orbitals or slight distortion can give a site a gradient or an asymmetry that the structure's symmetry forbids. Where it makes a site's atoms differ, the largest is given. An NQR line leaves out the hyperfine field of that order, which would split it.", "The remaining notes are on the crystal's structure and ground state.", "Without a U, the gap in r²SCAN+rVV10 of a compound with moments on an open d shell can be several times too narrow.", "r²SCAN+rVV10 can choose the wrong magnetic order, or give one to a crystal that really has none."], "caution": "Some of these results are doubtful; see the notes after them.", "structure": {"cell": {"a": 7.501, "b": 10.899, "c": 12.653, "alpha": 99.61, "beta": 94.67, "gamma": 107.91}, "sites": [["Cs", "2i", 0.0204, 0.2707, 0.1035], ["Cs", "2i", 0.1457, 0.8998, 0.6031], ["Cs", "2i", 0.3437, 0.5949, 0.3959], ["Cs", "2i", 0.4693, 0.2198, 0.897], ["Co", "2i", 0.1956, 0.4414, 0.7663], ["Co", "2i", 0.3205, 0.0639, 0.2663], ["Nb", "2i", 0.064, 0.8108, 0.2498], ["Nb", "2i", 0.4392, 0.688, 0.7496], ["S", "2i", 0.0342, 0.964, 0.1519], ["S", "2i", 0.0508, 0.6161, 0.1397], ["S", "2i", 0.1455, 0.5788, 0.6526], ["S", "2i", 0.1837, 0.2471, 0.6535], ["S", "2i", 0.3312, 0.2615, 0.3616], ["S", "2i", 0.3511, 0.9118, 0.36], ["S", "2i", 0.4516, 0.8882, 0.8473], ["S", "2i", 0.4869, 0.5482, 0.8593]], "relaxed_in": "r²SCAN+rVV10", "starting_structure": "a calculated one from the Alexandria database"}, "values": {"sites": {"Cs1": {"Vzz_1e21_V_per_m2": -3.5, "asymmetry": 0.65, "isotope": "133Cs", "quadrupole_coupling_size_MHz": 0.29, "highest_NQR_line_MHz": 0.059}, "Cs2": {"Vzz_1e21_V_per_m2": 3.57, "asymmetry": 0.79, "isotope": "133Cs", "quadrupole_coupling_size_MHz": 0.296, "highest_NQR_line_MHz": 0.059}, "Cs3": {"Vzz_1e21_V_per_m2": -3.72, "asymmetry": 0.35, "isotope": "133Cs", "quadrupole_coupling_size_MHz": 0.308, "highest_NQR_line_MHz": 0.065}, "Cs4": {"Vzz_1e21_V_per_m2": -3.3, "asymmetry": 0.95, "isotope": "133Cs", "quadrupole_coupling_size_MHz": 0.274, "highest_NQR_line_MHz": 0.053}, "Co1": {"Vzz_1e21_V_per_m2": 4.0, "asymmetry": 0.57, "isotope": "59Co", "quadrupole_coupling_size_MHz": 40.6, "highest_NQR_line_MHz": 8.4}, "Co2": {"Vzz_1e21_V_per_m2": 4.01, "asymmetry": 0.55, "isotope": "59Co", "quadrupole_coupling_size_MHz": 40.7, "highest_NQR_line_MHz": 8.45}, "Nb1": {"Vzz_1e21_V_per_m2": -8.67, "asymmetry": 0.15, "Vzz_axis": "at 54° to its shortest bond (to S)", "isotope": "93Nb", "quadrupole_coupling_size_MHz": 67.0, "highest_NQR_line_MHz": 11.2}, "Nb2": {"Vzz_1e21_V_per_m2": -8.7, "asymmetry": 0.12, "Vzz_axis": "at 54° to its shortest bond (to S)", "isotope": "93Nb", "quadrupole_coupling_size_MHz": 67.3, "highest_NQR_line_MHz": 11.2}, "S1": {"Vzz_1e21_V_per_m2": 3.02, "asymmetry": 0.17, "isotope": "33S", "quadrupole_coupling_size_MHz": 5.07, "highest_NQR_line_MHz": 2.55}, "S2": {"Vzz_1e21_V_per_m2": 2.89, "asymmetry": 0.45, "isotope": "33S", "quadrupole_coupling_size_MHz": 4.86, "highest_NQR_line_MHz": 2.51}, "S3": {"Vzz_1e21_V_per_m2": 2.99, "asymmetry": 0.23, "isotope": "33S", "quadrupole_coupling_size_MHz": 5.02, "highest_NQR_line_MHz": 2.53}, "S4": {"Vzz_1e21_V_per_m2": 3.01, "asymmetry": 0.27, "isotope": "33S", "quadrupole_coupling_size_MHz": 5.05, "highest_NQR_line_MHz": 2.56}, "S5": {"Vzz_1e21_V_per_m2": 2.84, "asymmetry": 0.42, "isotope": "33S", "quadrupole_coupling_size_MHz": 4.76, "highest_NQR_line_MHz": 2.45}, "S6": {"Vzz_1e21_V_per_m2": 2.83, "asymmetry": 0.44, "isotope": "33S", "quadrupole_coupling_size_MHz": 4.75, "highest_NQR_line_MHz": 2.45}, "S7": {"Vzz_1e21_V_per_m2": 2.94, "asymmetry": 0.23, "isotope": "33S", "quadrupole_coupling_size_MHz": 4.93, "highest_NQR_line_MHz": 2.49}, "S8": {"Vzz_1e21_V_per_m2": 2.86, "asymmetry": 0.45, "isotope": "33S", "quadrupole_coupling_size_MHz": 4.8, "highest_NQR_line_MHz": 2.48}}}, "ground_state": {"method": "r²SCAN+rVV10", "program": "dft", "energy_above_hull_meV_per_atom": 0, "magnetic_order": "ferromagnetic", "kind_of_order_is_decided_in_this_method": false}, "notes_on_the_results": {"notes": ["By Löwdin's projections, Nb1's d orbitals hold 4.02 electrons, and dxy + dx²−y² − (dxz + dyz)/2 − dz² is −0.12, with z along the axis of Vzz; Nb2's d orbitals hold 4.02 electrons, and dxy + dx²−y² − (dxz + dyz)/2 − dz² is −0.12, with z along the axis of Vzz. These counts move charge from anions to cations, so they compare only between sites with like neighbours, and to about 0.03 electron. A positive imbalance makes Vzz more positive, but uneven p orbitals, which aren't counted, often outweigh it.", "Where the asymmetry is near 1, Vzz's sign and axis say little.", "The remaining notes are on the crystal's structure and ground state.", "The crystal's relaxation began in space group Fddd with 16 atoms in the primitive cell, and didn't keep that symmetry.", "The magnetic order is undecided, since the lowest states are too close to rank with confidence."]}, "run_times": {"this_property": ["r²SCAN+rVV10 single point with electric field gradients (32 atoms, 60 k-points, spin-polarised): 7.0 min on 16 vCPUs (Intel Xeon).", "r²SCAN+rVV10 single point (32 atoms, 60 k-points, spin-polarised): 5.8 min on 16 vCPUs (Intel Xeon).", "Together these used 3.4 vCPU-hours."]}}